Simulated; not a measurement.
{"formula": "CaCoF4", "space_group": "I4/mcm", "property": "Bader charges", "method": {"name": "r²SCAN+U (U = 2.3 eV on Co), with Bader's analysis of the density", "program": "our DFT code", "known_error": "In our tests on over 100 crystals, our DFT code's and VASP's mean charges of an element differed by 0.01 e in the median, and by about 0.3 e at most, in perchlorates, where our DFT code's match a calculation with all the electrons."}, "notes": ["A Bader charge is not an oxidation state: in a salt it's usually smaller, and in an alloy it also counts how the atoms share the space.", "Our own script averages the atoms' charges, and gives any maximum of the density on a bond between two like atoms of a non-metal or metalloid to those atoms.", "The remaining notes are on the crystal's structure and ground state.", "In our tests on five chlorides and bromides, the gap in r²SCAN with a U was up to 1.5 eV too narrow. We have tested no fluoride, whose gap may be several eV too narrow.", "r²SCAN+U can choose the wrong magnetic order, or give one to a crystal that really has none."], "caution": "The crystal's structure or ground state is in some doubt; see the notes after the results.", "values": {"mean_charges_e": {"Ca": 1.69, "Co": 1.56, "F": -0.81}, "mean_basin_volumes_Å3": {"Ca": 10.9, "Co": 10.2, "F": 13.2}}, "structure": {"cell": {"a": 5.312, "c": 10.499}, "sites": [["Ca", "4a", 0, 0, 0.25], ["Co", "4d", 0, 0.5, 0], ["F", "16l", 0.2037, 0.7037, 0.1232]], "relaxed_in": "r²SCAN+U (U = 2.3 eV on Co)", "starting_structure": "a calculated one from the Alexandria database"}, "ground_state": {"method": "r²SCAN+U", "program": "our DFT code", "energy_above_hull_meV_per_atom": 46, "magnetic_order": "antiferromagnetic"}, "notes_on_the_results": {"notes": ["The remaining notes are on the crystal's structure and ground state.", "Another structure of this formula, one from Alexandria in space group I4_1/a, lies 21 meV per atom below the crystal."]}, "run_times": {"this_property": ["Our DFT code, r²SCAN+U single point with Bader charges (12 atoms, 245 k-points, spin-polarised): 71 s on 4 vCPUs (Intel Xeon)."]}}